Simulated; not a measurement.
{"formula": "Ba6AsS3Cl2", "space_group": "C2/m", "property": "relaxed structure and formation energy", "method": {"name": "r²SCAN+rVV10", "program": "dft"}, "notes": ["A learned potential took the relaxation's first steps, and DFT finished it. No distortion of lower symmetry was looked for, except any that an order of spins or orbitals brings, so the crystal may be unstable against one.", "The hull is built from a list of measured and predicted phases of these elements, in the same method. Most of those were relaxed by a learned potential and then loosely by DFT, which in a few left the potential's cell as it was.", "The states at the Fermi level are averaged over about 0.1 eV.", "A label such as Ba1 counts that element's sites, in the structure's order.", "Our list of phases has no other structure of this formula, so none was compared."], "values": {"formation_energy_eV_per_atom": -2.296, "energy_above_hull_meV_per_atom": 0, "cohesive_energy_eV_per_atom": 4.65, "band_gap_eV": 0.0, "states_at_fermi_level_per_eV_per_atom": 0.23, "unenhanced_sommerfeld_coefficient_mJ_per_K2_per_mol_of_atoms": 0.55, "density_g_per_cm3": 4.44, "volume_Å3_per_atom": 33.21, "magnetic_order": "none", "dimensions_of_bonding": 3, "is_polar": false, "nearest_neighbours_Å": {"Ba–S": 3.14, "Ba–As": 3.21, "Ba–Cl": 3.28}, "neighbours": {"Ba1": "3 S (2 at 3.15 and 1 at 3.22 Å), 1 As at 3.21 Å and 2 Cl at 3.28 Å [BaS₃AsCl₂ octahedron]", "Ba2": "3 S (2 at 3.14 and 1 at 3.20 Å), 1 As at 3.22 Å and 2 Cl at 3.29 Å [BaS₃AsCl₂ octahedron]", "As": "6 Ba (2 at 3.21 and 4 at 3.22 Å)", "S1": "6 Ba (4 at 3.14 and 2 at 3.22 Å)", "S2": "6 Ba (2 at 3.14, 2 at 3.15 and 2 at 3.20 Å)", "Cl": "6 Ba (2 at 3.28 and 4 at 3.29 Å)"}, "lowest_mixture_of_other_formulas": [{"formula": "Ba6S5Cl", "space_group": "C2/m", "share_of_atoms": 0.5, "formation_energy_eV_per_atom": -2.439, "structure_is_from": "Alexandria"}, {"formula": "Ba6As2SCl3", "space_group": "C2/m", "share_of_atoms": 0.5, "formation_energy_eV_per_atom": -2.155, "structure_is_from": "Alexandria"}], "energy_above_that_mixture_meV_per_atom": 0}, "structure": {"cell": {"a": 7.856, "b": 13.585, "c": 7.913, "beta": 109.28}, "sites": [["Ba", "4i", 0.2383, 0, 0.7389], ["Ba", "8j", 0.2499, 0.1629, 0.2616], ["As", "2a", 0, 0, 0], ["S", "2d", 0, 0.5, 0.5], ["S", "4h", 0, 0.1679, 0.5], ["Cl", "4g", 0, 0.3338, 0]], "relaxed_in": "r²SCAN+rVV10", "before_relaxation": {"source": "a calculated one from the Alexandria database", "space_group": "C2/m", "cell": {"a": 7.959, "b": 13.783, "c": 8.009, "beta": 109.34}, "sites": [["Ba", "4i", 0.2356, 0, 0.7379], ["Ba", "8j", 0.2493, 0.1616, 0.2634], ["As", "2a", 0, 0, 0], ["S", "2d", 0, 0.5, 0.5], ["S", "4h", 0, 0.1679, 0.5], ["Cl", "4g", 0, 0.3336, 0]]}}, "notes_on_the_results": {"notes": ["Through its 1 As, 3 S and 2 Cl, each Ba shares edges with 12 Ba, and corners with 6 Ba (Ba–S/As/Cl–Ba 178 to 180°).", "The formation energy is relative to bcc Ba, grey As, orthorhombic S₈ and Cl₂ molecules.", "No moments survive from a start with parallel spins.", "Its Fermi level lies about 0.6 eV above a gap of about 1.2 eV, with 1 electron between them for every 12 atoms."], "on_the_method": {"known_error": "On compounds with a large volume per atom in our tests, it missed measured formation enthalpies by 0.06 eV per atom and volumes by 1.7% on average. Its competing phases and elements may have used any of our builds. Put on one zero, their energies agreed within 0.13 meV per atom in nine of ten, but about one magnetic run in fifty ended in another state."}}, "run_times": {"relaxation_and_ground_state": ["The learned potential PET-MAD, first guess at the structure, which DFT may not use (12 atoms): 11 s on 4 vCPUs (AMD EPYC).", "r²SCAN+rVV10 single point (12 atoms, 3×3×3 k-mesh, spin-polarised): 20 s on 4 vCPUs (Intel Xeon).", "r²SCAN+rVV10 single point, 3 runs (12 atoms): from 12 s (84 k-points, light settings) to 22 s (252 k-points) on 16 vCPUs (Intel Xeon), summing to 55 s.", "r²SCAN+rVV10 relaxation (12 atoms, 96 k-points, 6 steps): 27 s on 16 vCPUs (Intel Xeon).", "r²SCAN+rVV10 single point with band energies (12 atoms, 5×5×5 k-mesh, bands at 189 k-points): 26 s on 16 vCPUs (Intel Xeon).", "Together these used 31 vCPU-minutes."]}}